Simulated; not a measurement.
{"formula": "C14H6Br4F4I2N6", "space_group": "P-1", "property": "electric field gradients and quadrupole couplings", "method": {"name": "r²SCAN+rVV10", "program": "dft", "known_error": "In our tests on 74 crystals, 83 quadrupole couplings of various elements lay typically 10% from the measured ones, and within 25% four times in five, though small ones can be far off."}, "notes": ["The gradients are for atoms at rest. Vzz is the tensor's principal value of largest size. A coupling is the size of eQVzz/h, for the isotope's tabulated quadrupole moment Q (Stone, IAEA, INDC(NDS)-0833, 2021). A site's number counts its element's sites in the structure's order.", "Spin–orbit coupling is left out, which can move the gradients at and beside I. In our tests it moved some heavy elements' by next to nothing, and Bi's in Bi₂Se₃ by over half.", "Our tests had no ²H, and no ¹⁴N in a molecule. Where water or a CH₃, NH₃ or NH₄ group turns, a measured coupling is an average, and can be far smaller.", "The remaining notes are on the crystal's structure and ground state.", "In a crystal of molecules, the gap in r²SCAN+rVV10 was typically 35 to 45% narrower than by G₀W₀ in our tests."], "structure": {"cell": {"a": 5.589, "b": 9.657, "c": 10.264, "alpha": 100.32, "beta": 103.22, "gamma": 94.06}, "sites": [["C", "2i", 0.0658, 0.1393, 0.4991], ["C", "2i", 0.0717, 0.2412, 0.0126], ["C", "2i", 0.079, 0.4191, 0.1895], ["C", "2i", 0.1556, 0.7287, 0.0564], ["C", "2i", 0.1577, 0.5489, 0.876], ["C", "2i", 0.1692, 0.9226, 0.5741], ["C", "2i", 0.2317, 0.0634, 0.5712], ["H", "2i", 0.2036, 0.3948, 0.7227], ["H", "2i", 0.2481, 0.7885, 0.1574], ["H", "2i", 0.4369, 0.4235, 0.8758], ["N", "2i", 0.1884, 0.3167, 0.135], ["N", "2i", 0.2672, 0.6245, 0.0013], ["N", "2i", 0.274, 0.4466, 0.8197], ["I", "2i", 0.4155, 0.8126, 0.6901], ["Br", "2i", 0.227, 0.0944, 0.9285], ["Br", "2i", 0.2488, 0.5349, 0.3599], ["F", "2i", 0.1392, 0.2748, 0.5019], ["F", "2i", 0.4553, 0.1305, 0.6388]], "relaxed_in": "r²SCAN+rVV10", "starting_structure": "a measured one from the Crystallography Open Database"}, "values": {"sites": {"C1": {"Vzz_1e21_V_per_m2": 4.02, "asymmetry": 0.54}, "C2": {"Vzz_1e21_V_per_m2": 2.13, "asymmetry": 0.53}, "C3": {"Vzz_1e21_V_per_m2": 2.01, "asymmetry": 0.61}, "C4": {"Vzz_1e21_V_per_m2": 2.6, "asymmetry": 0.77}, "C5": {"Vzz_1e21_V_per_m2": 1.98, "asymmetry": 0.34}, "C6": {"Vzz_1e21_V_per_m2": -1.56, "asymmetry": 0.64}, "C7": {"Vzz_1e21_V_per_m2": 4.07, "asymmetry": 0.53}, "H1": {"Vzz_1e21_V_per_m2": 3.77, "asymmetry": 0.18, "isotope": "2H", "quadrupole_coupling_size_MHz": 0.26, "highest_NQR_line_MHz": 0.207}, "H2": {"Vzz_1e21_V_per_m2": 2.81, "asymmetry": 0.08, "isotope": "2H", "quadrupole_coupling_size_MHz": 0.194, "highest_NQR_line_MHz": 0.149}, "H3": {"Vzz_1e21_V_per_m2": 3.0, "asymmetry": 0.21, "isotope": "2H", "quadrupole_coupling_size_MHz": 0.208, "highest_NQR_line_MHz": 0.167}, "N1": {"Vzz_1e21_V_per_m2": -9.24, "asymmetry": 0.18, "isotope": "14N", "quadrupole_coupling_size_MHz": 4.56, "highest_NQR_line_MHz": 3.63}, "N2": {"Vzz_1e21_V_per_m2": -8.08, "asymmetry": 0.05, "isotope": "14N", "quadrupole_coupling_size_MHz": 4.0, "highest_NQR_line_MHz": 3.05}, "N3": {"Vzz_1e21_V_per_m2": -8.02, "asymmetry": 0.32, "isotope": "14N", "quadrupole_coupling_size_MHz": 3.96, "highest_NQR_line_MHz": 3.29}, "I": {"Vzz_1e21_V_per_m2": 129, "asymmetry": 0.1, "isotope": "127I", "quadrupole_coupling_size_MHz": 2149, "highest_NQR_line_MHz": 644}, "Br1": {"Vzz_1e21_V_per_m2": 76.1, "asymmetry": 0.07, "Vzz_axis": "towards a neighbouring C", "isotope": "79Br", "quadrupole_coupling_size_MHz": 568, "highest_NQR_line_MHz": 284}, "Br2": {"Vzz_1e21_V_per_m2": 74.0, "asymmetry": 0.12, "Vzz_axis": "towards a neighbouring C", "isotope": "79Br", "quadrupole_coupling_size_MHz": 553, "highest_NQR_line_MHz": 277}, "F1": {"Vzz_1e21_V_per_m2": 28.3, "asymmetry": 0.16}, "F2": {"Vzz_1e21_V_per_m2": 28.4, "asymmetry": 0.15}}}, "ground_state": {"method": "r²SCAN+rVV10", "program": "dft", "energy_above_hull_meV_per_atom": 291, "magnetic_order": "none"}, "notes_on_the_results": {"notes": ["By Löwdin's projections, Br1's p orbital along the axis of Vzz holds 1.19 electrons, and the two across it 1.94 each on average; Br2's p orbital along the axis of Vzz holds 1.20 electrons, and the two across it 1.93 each on average. These counts move charge from anions to cations, so they compare only between sites with like neighbours, and to about 0.03 electron. In our tests such counts followed large changes of a gradient, but not always those of about 10%."]}, "run_times": {"this_property": ["r²SCAN+rVV10 single point with electric field gradients (36 atoms, 84 k-points): 34 s on 16 vCPUs (Intel Xeon).", "r²SCAN+rVV10 single point (36 atoms, 84 k-points): 49 s on 16 vCPUs (Intel Xeon).", "Together these used 22 vCPU-minutes."]}}